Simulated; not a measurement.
{"formula": "ZnWO4", "space_group": "P2/c", "property": "relaxed structure and ground state", "method": {"name": "AM05", "program": "VASP 6.6.1", "in_general": "The crystal is relaxed with density functional theory in VASP, a plane-wave PAW code, using AM05, a GGA functional, with spin. DFT starts from a learned potential's guess (PET-MAD or PET-OMat) where that lies near the starting structure, and from the starting structure too where the guess goes far. A few collinear magnetic orders are tried wherever a moment survives, and the relaxation keeps the starting symmetry unless such an order lowers it. All this is at 0 K, for perfectly ordered crystals, without zero-point energy, spin–orbit coupling, a Hubbard U or long-range dispersion forces. VASP gives the energies, forces and stresses, and our own optimiser moves the atoms and the cell, with the stress corrected for the finite cutoff."}, "structure": {"cell": {"a": 4.679, "b": 5.738, "c": 4.911, "beta": 90.81}, "sites": [["Zn", "2e", 0, 0.1788, 0.25], ["W", "2f", 0.5, 0.6804, 0.25], ["O", "4g", 0.2427, 0.1258, 0.5967], ["O", "4g", 0.2842, 0.3941, 0.0647]], "relaxed_in": "AM05", "starting_structure": "a measured one from the Crystallography Open Database", "before_relaxation": {"space_group": "P2/c", "cell": {"a": 4.699, "b": 5.729, "c": 4.937, "beta": 90.61}, "sites": [["Zn", "2e", 0, 0.184, 0.25], ["W", "2f", 0.5, 0.6826, 0.25], ["O", "4g", 0.2435, 0.1223, 0.6004], ["O", "4g", 0.2831, 0.3949, 0.0637]]}}, "values": {"volume_Å3_per_atom": 10.99, "density_g_per_cm3": 7.89, "band_gap_eV": 2.86, "least_direct_gap_eV": 2.92, "magnetic_order": "none"}, "measured": ["Measured at 293 K: a = 4.699 Å, b = 5.729 Å, c = 4.937 Å and β = 90.61° (Acta Chemica Scandinavica, 1999; COD 1520641). The relaxed volume is 0.8% smaller. In the measured cell, the relaxed fractional coordinates put every atom within 0.03 Å of its measured place."], "notes_on_the_results": {"notes": ["Relaxed ZnWO₄: space group P2/c, 12 atoms in the primitive cell, 10.99 Å³ per atom, 7.89 g/cm³", "Neighbours: Zn has 6 O (2 at 2.04, 2 at 2.06 and 2 at 2.22 Å) [ZnO₆ octahedron, angles 76 to 105°]. W has 6 O (2 at 1.80, 2 at 1.91 and 2 at 2.13 Å) [WO₆ octahedron, uneven bonds, angles 75 to 104°]. O1 has 1 W at 1.80 Å and 2 Zn at 2.06 and 2.22 Å. O2 has 2 W at 1.91 and 2.13 Å and 1 Zn at 2.04 Å. The shortest Zn–Zn distance is 3.20 Å, W–W 3.21 Å and Zn–W 3.46 Å.", "Elemental O couldn't be calculated in AM05, so there is no formation energy.", "Magnetism: no moments survive from a start with parallel spins.", "Band gap (AM05): 2.86 eV, indirect, from a point near k = (0.24, 0.5, 0.4) to the zone-boundary point k = (0, 0.5, 0). The least direct gap is 2.92 eV, at the zone-boundary point k = (0, 0.5, 0). Here k is in the reciprocal axes of the conventional cell."]}, "run_times": {"this_calculation": ["VASP, AM05 single point, 2 runs (12 atoms): 49 s (36 k-points, spin-polarised, light settings) and 1.8 min (144 k-points) on 16 vCPUs (AMD EPYC).", "The learned potential PET-OMat, finite-difference Hessian to precondition DFT's relaxation (12 atoms): 12 s on 4 vCPUs (AMD EPYC).", "VASP, AM05 relaxation (12 atoms, 36 k-points, 5 steps): 3.7 min on 16 vCPUs (AMD EPYC).", "VASP, AM05 single point with band energies (12 atoms, 72 k-points, bands at 189 k-points): 2.6 min on 16 vCPUs (Intel Xeon).", "Together these used 2.4 vCPU-hours."]}}